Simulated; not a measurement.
{"formula": "NaClO4·H2O", "space_group": "C2/c", "property": "Bader charges", "method": {"name": "r²SCAN, with Bader's analysis of the density", "program": "our DFT code", "known_error": "In our tests on over 100 crystals, our DFT code's and VASP's mean charges of an element differed by 0.01 e in the median, and by about 0.3 e at most, in perchlorates, where our DFT code's match a calculation with all the electrons."}, "notes": ["Sites are numbered by element in the order of the structure's list, and are given only where an element's atoms differ by 0.05 e or more.", "A Bader charge is not an oxidation state: in a salt it's usually smaller, and in an alloy it also counts how the atoms share the space.", "Our own script averages the atoms' charges, and gives any maximum of the density on a bond between two like atoms of a non-metal or metalloid to those atoms.", "The remaining notes are on the crystal's structure and ground state.", "The gap in r²SCAN is typically 20 to 30% too narrow, by our tests."], "values": {"mean_charges_e": {"Na": 0.91, "H": 0.62, "Cl": 3.39, "O": -1.11}, "charges_of_unlike_sites_e": {"O1": -1.07, "O2": -1.08, "O3": -1.23, "O4": -1.07, "O5": -1.08}, "mean_basin_volumes_Å3": {"Na": 8.4, "H": 2.2, "Cl": 5.4, "O": 17.9}}, "structure": {"cell": {"a": 15.365, "b": 5.502, "c": 10.93, "beta": 109.79}, "sites": [["Na", "4c", 0.25, 0.25, 0], ["Na", "4e", 0, 0.5392, 0.25], ["H", "8f", 0.1072, 0.426, 0.5187], ["H", "8f", 0.1467, 0.3082, 0.422], ["Cl", "8f", 0.1274, 0.0262, 0.1962], ["O", "8f", 0.068, 0.1814, 0.6459], ["O", "8f", 0.0758, 0.2485, 0.1554], ["O", "8f", 0.1274, 0.4638, 0.4461], ["O", "8f", 0.1611, 0.0158, 0.3377], ["O", "8f", 0.2044, 0.0183, 0.1493]], "relaxed_in": "r²SCAN", "starting_structure": "a measured one from the Crystallography Open Database"}, "ground_state": {"method": "r²SCAN", "program": "our DFT code", "energy_above_hull_meV_per_atom": 46, "magnetic_order": "none"}, "run_times": {"this_property": ["Our DFT code, r²SCAN single point with Bader charges (36 atoms, 120 k-points): 16 s on 16 vCPUs (AMD EPYC)."]}}